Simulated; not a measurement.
{"material": "amorphous SiO₂/largely crystalline HfO₂ with an oxide layer of 50% Ba and 50% Rb", "family": "dipole layers between amorphous silica and largely crystalline hafnia", "design": {"dopant": "Ba", "codopant": "Rb", "share": 50}, "added_cations_1e14_per_cm2": {"Ba": 3.63, "Rb": 3.63}, "method": "Learned potentials made this structure. NEP89 quenched the two films, and PET-MAD relaxed them, and then, with every mass set to 25 u, melted the middle of the stack at 5000 K, held it at 3200 K for 4.5 ps, cooled it to 1400 K in 9 ps and then to 100 K, and relaxed it. r²SCAN at 500 eV (PAW, Γ point, dipole correction) then relaxed it for up to 12 steps, towards 0.12 eV/Å. Atoms tagged 0 stayed where the potentials put them, and those tagged 2 moved as one body. The undoped stacks' and crystalline oxides' values were calculated beforehand in the DFT code, with the same PAW files. A threshold shift is the vacuum step of a blank, which is the same stack with a layer of HfO₂, less this stack's.", "check_against_measurements": "This method missed its check: for six elements, differences between mean shifts were 0.32 V off, where 0.25 was allowed and predicting no change gives 0.44. That supports a large change's direction, and not its size. The other quantities are unchecked. No measured shift was compared for Ba. No measured shift was compared for Rb.", "limits": "There is no silicon channel, gate metal or fixed charge, and the layer was put at the interface by hand. The potentials have no explicit long-range electrostatics. PET-MAD's energies favour large dipoles more than r²SCAN's do, so it probably exaggerates differences between layers. The slab's free faces can set its gap. The melt's height is fixed by an assumed volume for each oxide, which the added thickness mostly repeats.", "note": "This is one small glass. Its step scatters from glass to glass by 0.6 to 1.2 V, depending on the layer, so only the mean of many is a prediction. A state's shares are as the DFT code divides it among the atoms, and another division would give other shares.", "zero_of_the_shifts": "The blank only adds HfO₂ to HfO₂, which should shift nothing, yet its vacuum step lies 0.26 ± 0.05 V from that of the stack with no layer, for an unknown cause. So the zero of these shifts is unsure by about that much, and those from the blank were mostly more negative than the measured ones.", "threshold_shift_of_all_cells_V": {"mean": -1.64, "standard_error": 0.106, "cells": 126, "mean_from_the_stack_with_no_layer": -1.378}, "r2SCAN": {"vacuum_step_hafnia_less_silica_eV": -1.448, "slab_gap_eV": 3.471, "highest_filled_state_shares": {"O": 0.94, "Si": 0.03, "Hf": 0.0, "Ba": 0.0, "Rb": 0.03}, "lowest_empty_state_shares": {"O": 0.49, "Si": 0.02, "Hf": 0.18, "Ba": 0.17, "Rb": 0.15}, "threshold_shift_V": -0.145, "largest_force_left_eV_per_angstrom": 0.109, "dopants": {"Ba": {"effective_coordination_number": 4.16, "oxygen_bond_angstrom": 2.619, "share_of_its_oxygens_on_Si": 0.4, "share_of_its_oxygens_on_Hf": 0.67}, "Rb": {"effective_coordination_number": 5.76, "oxygen_bond_angstrom": 2.968, "share_of_its_oxygens_on_Si": 0.64, "share_of_its_oxygens_on_Hf": 0.41}}, "Si_O_Si_bridges": 45, "oxygens_on_one_Si": 7, "O_O_bonds": 0}, "structure_from_the_learned_potentials": {"cell_angstrom": [10.5, 10.5, 30.0], "elements": "O O O Si O Si O Si O O O Si Si O Si O Si O O Si O O O Si Si O O O Si Si O Si O Si O Si O Si O Si O O Si O Si O O O O Si O O O O O O O O O O Si O Si O Si O O O O O Si O O O O O Hf O Hf Hf Hf Hf O O O O Hf O O Hf O O Hf O O Hf O O Hf O O O Hf O O O O Hf O Hf Hf O O O Hf O Hf O Hf O Hf O O Hf O O O O O O O O O O Hf Hf O Hf O Hf O O Hf O Ba Ba O O O Rb Ba O Ba Rb O Rb Rb O", "tags": "00010110010111000001011011011100011010101001101101001010110000110101000111112111221121212222221222112111212122122211121211122221211211212212211211111111111111", "positions_angstrom": [[5.747, 2.725, 7.836], [1.735, 3.892, 5.867], [0.318, 4.396, 8.014], [6.43, 2.916, 9.3], [6.294, 5.914, 7.696], [5.264, 3.908, 11.945], [1.787, 3.893, 10.271], [0.259, 4.372, 6.386], [9.318, 0.576, 5.606], [0.084, 7.793, 12.74], [5.131, 6.697, 5.6], [0.75, 7.903, 14.222], [0.869, 4.953, 9.41], [8.509, 1.873, 12.249], [8.843, 1.992, 6.266], [10.344, 5.91, 5.983], [7.461, 5.685, 8.798], [9.013, 8.357, 6.245], [1.593, 8.544, 7.97], [6.308, 9.389, 11.535], [6.5, 4.325, 5.645], [5.487, 8.994, 10.176], [1.829, 9.056, 14.224], [5.953, 2.95, 6.247], [1.617, 7.765, 9.379], [6.549, 7.9, 12.268], [3.918, 0.04, 8.832], [10.131, 5.433, 10.349], [10.442, 6.695, 11.512], [4.209, 8.954, 9.203], [9.634, 3.344, 5.776], [9.035, 6.769, 6.447], [1.346, 0.962, 8.638], [2.067, 4.325, 11.836], [5.711, 2.688, 12.904], [6.416, 5.857, 6.067], [0.336, 7.861, 10.335], [2.049, 9.017, 6.487], [7.163, 1.611, 9.875], [10.226, 0.905, 8.669], [7.08, 6.515, 10.112], [4.352, 7.884, 7.939], [3.193, 3.701, 6.595], [1.863, 6.203, 9.071], [7.21, 6.484, 11.716], [0.735, 9.336, 5.63], [2.948, 8.41, 10.12], [3.712, 4.441, 12.19], [9.304, 1.963, 7.835], [8.281, 1.032, 10.947], [8.743, 6.346, 8.02], [9.842, 10.011, 7.942], [1.386, 5.819, 11.993], [4.4, 3.028, 5.682], [8.763, 6.299, 12.133], [3.531, 5.275, 7.076], [5.346, 3.472, 10.385], [1.407, 3.297, 12.868], [7.236, 1.981, 5.931], [2.794, 10.474, 6.594], [9.833, 9.723, 6.342], [7.792, 6.409, 5.492], [5.424, 1.158, 13.652], [5.44, 10.413, 12.452], [3.943, 6.858, 6.702], [9.75, 0.914, 10.196], [7.516, 4.09, 9.115], [10.014, 7.983, 15.318], [2.828, 7.73, 5.889], [3.059, 2.506, 7.717], [2.815, 0.906, 7.947], [7.757, 9.993, 11.191], [1.987, 0.571, 20.055], [2.014, 5.809, 20.429], [1.802, 1.754, 17.078], [9.489, 5.761, 20.131], [0.482, 5.622, 24.078], [6.518, 0.738, 14.742], [0.472, 4.436, 20.504], [0.419, 9.857, 20.514], [2.233, 8.286, 22.973], [7.48, 5.623, 24.078], [3.999, 3.539, 18.852], [8.985, 6.792, 17.375], [7.482, 6.875, 22.494], [5.663, 8.831, 20.704], [9.231, 8.286, 22.976], [9.12, 8.716, 20.921], [7.479, 4.151, 22.69], [5.728, 3.035, 22.98], [0.48, 9.401, 22.69], [9.229, 4.475, 24.505], [7.482, 0.37, 24.084], [7.479, 1.624, 22.502], [9.45, 0.548, 19.922], [0.481, 0.369, 24.084], [5.735, 9.723, 24.505], [2.231, 4.473, 24.507], [2.378, 2.171, 18.846], [2.307, 8.681, 20.903], [7.484, 9.404, 22.686], [5.715, 3.759, 20.865], [7.64, 4.674, 20.425], [4.16, 0.998, 18.805], [5.726, 1.667, 24.456], [5.839, 7.735, 16.919], [2.229, 6.915, 24.445], [2.324, 7.369, 19.167], [5.731, 6.918, 24.447], [3.98, 5.622, 24.076], [5.74, 2.216, 19.278], [3.977, 4.149, 22.688], [9.229, 9.721, 24.508], [9.232, 1.665, 24.456], [0.105, 6.183, 16.312], [4.25, 6.312, 19.318], [5.669, 7.738, 18.834], [2.228, 1.663, 24.458], [8.982, 7.462, 19.19], [5.728, 4.477, 24.502], [3.976, 10.12, 20.374], [9.928, 4.378, 15.864], [1.352, 6.422, 14.708], [2.229, 3.032, 22.982], [0.48, 6.874, 22.492], [3.981, 6.875, 22.492], [2.233, 9.72, 24.503], [5.777, 0.84, 20.731], [9.233, 6.916, 24.45], [0.428, 8.425, 19.076], [7.088, 6.409, 19.538], [0.48, 1.622, 22.5], [2.313, 3.318, 20.892], [3.801, 8.817, 18.8], [9.229, 3.034, 22.981], [3.822, 4.729, 20.48], [3.978, 1.624, 22.5], [5.734, 8.286, 22.973], [7.253, 3.658, 18.793], [3.983, 0.37, 24.083], [3.985, 9.402, 22.689], [9.2, 3.394, 20.907], [7.558, 10.304, 20.237], [0.481, 4.149, 22.69], [7.638, 9.182, 15.915], [9.345, 2.314, 17.718], [3.923, 1.35, 14.186], [0.731, 3.472, 18.858], [7.153, 0.997, 18.59], [3.446, 9.954, 16.184], [2.573, 3.232, 15.155], [6.286, 5.205, 12.277], [9.371, 3.862, 13.262], [3.659, 7.408, 12.884], [1.6, 6.388, 17.628], [1.582, 0.339, 12.131], [6.846, 5.198, 16.495], [7.545, 8.898, 18.778]]}, "structure_after_r2SCAN": {"cell_angstrom": [10.5, 10.5, 30.0], "elements": "O O O Si O Si O Si O O O Si Si O Si O Si O O Si O O O Si Si O O O Si Si O Si O Si O Si O Si O Si O O Si O Si O O O O Si O O O O O O O O O O Si O Si O Si O O O O O Si O O O O O Hf O Hf Hf Hf Hf O O O O Hf O O Hf O O Hf O O Hf O O Hf O O O Hf O O O O Hf O Hf Hf O O O Hf O Hf O Hf O Hf O O Hf O O O O O O O O O O Hf Hf O Hf O Hf O O Hf O Ba Ba O O O Rb Ba O Ba Rb O Rb Rb O", "tags": "00010110010111000001011011011100011010101001101101001010110000110101000111112111221121212222221222112111212122122211121211122221211211212212211211111111111111", "positions_angstrom": [[5.747, 2.725, 7.836], [1.735, 3.892, 5.867], [0.318, 4.396, 8.014], [6.418, 2.923, 9.302], [6.294, 5.914, 7.696], [5.189, 3.921, 11.932], [1.734, 3.905, 10.282], [0.259, 4.372, 6.386], [9.318, 0.576, 5.606], [-0.031, 7.843, 12.676], [5.131, 6.697, 5.6], [0.46, 7.794, 14.23], [0.847, 4.968, 9.405], [8.439, 1.854, 12.256], [8.843, 1.992, 6.266], [10.344, 5.91, 5.983], [7.461, 5.685, 8.798], [9.013, 8.357, 6.245], [1.593, 8.544, 7.97], [6.297, 9.382, 11.525], [6.5, 4.325, 5.645], [5.48, 8.996, 10.17], [1.655, 8.822, 14.374], [5.953, 2.95, 6.247], [1.61, 7.768, 9.377], [6.518, 7.893, 12.27], [3.918, 0.04, 8.832], [10.093, 5.46, 10.318], [10.388, 6.709, 11.479], [4.202, 8.955, 9.197], [9.634, 3.344, 5.776], [9.035, 6.769, 6.447], [1.346, 0.962, 8.638], [1.997, 4.356, 11.84], [5.57, 2.705, 12.925], [6.416, 5.857, 6.067], [0.312, 7.879, 10.306], [2.049, 9.017, 6.487], [7.139, 1.606, 9.865], [10.226, 0.905, 8.669], [7.042, 6.514, 10.104], [4.352, 7.884, 7.939], [3.193, 3.701, 6.595], [1.853, 6.207, 9.069], [7.159, 6.473, 11.707], [0.735, 9.336, 5.63], [2.941, 8.409, 10.117], [3.645, 4.474, 12.173], [9.304, 1.963, 7.835], [8.253, 1.026, 10.939], [8.743, 6.346, 8.02], [9.842, 10.011, 7.942], [1.34, 5.862, 11.981], [4.4, 3.028, 5.682], [8.706, 6.267, 12.117], [3.531, 5.275, 7.076], [5.32, 3.473, 10.38], [1.332, 3.339, 12.875], [7.236, 1.981, 5.931], [2.794, 10.474, 6.594], [9.833, 9.723, 6.342], [7.792, 6.409, 5.492], [5.277, 1.157, 13.62], [5.442, 10.402, 12.456], [3.943, 6.858, 6.702], [9.726, 0.916, 10.192], [7.516, 4.09, 9.115], [9.643, 7.983, 15.214], [2.828, 7.73, 5.889], [3.059, 2.506, 7.717], [2.815, 0.906, 7.947], [7.748, 9.978, 11.181], [1.362, 0.598, 19.891], [1.407, 5.83, 20.366], [1.396, 1.868, 16.874], [8.904, 5.754, 19.943], [-0.132, 5.698, 23.988], [6.287, 0.828, 14.816], [-0.131, 4.43, 20.387], [-0.191, 9.913, 20.426], [1.619, 8.362, 22.883], [6.867, 5.698, 23.988], [3.402, 3.574, 18.744], [8.405, 6.959, 17.249], [6.869, 6.951, 22.404], [5.057, 8.858, 20.617], [8.617, 8.362, 22.886], [8.5, 8.753, 20.83], [6.866, 4.227, 22.6], [5.115, 3.111, 22.89], [-0.133, 9.477, 22.6], [8.616, 4.55, 24.415], [6.869, 0.446, 23.994], [6.865, 1.7, 22.412], [8.83, 0.573, 19.824], [-0.132, 0.445, 23.994], [5.122, 9.799, 24.416], [1.618, 4.548, 24.418], [1.795, 2.212, 18.701], [1.703, 8.74, 20.82], [6.87, 9.479, 22.597], [5.112, 3.789, 20.776], [7.039, 4.699, 20.315], [3.572, 1.017, 18.724], [5.112, 1.743, 24.367], [5.262, 7.738, 16.82], [1.616, 6.991, 24.356], [1.717, 7.393, 19.116], [5.117, 6.993, 24.358], [3.366, 5.698, 23.986], [5.138, 2.233, 19.211], [3.364, 4.225, 22.598], [8.615, 9.797, 24.418], [8.619, 1.741, 24.367], [-0.481, 6.177, 16.271], [3.645, 6.341, 19.249], [5.075, 7.753, 18.731], [1.615, 1.738, 24.369], [8.389, 7.503, 19.111], [5.115, 4.552, 24.412], [3.368, 10.139, 20.276], [9.16, 4.444, 15.87], [0.808, 6.215, 14.682], [1.615, 3.108, 22.893], [-0.133, 6.95, 22.403], [3.368, 6.951, 22.403], [1.62, 9.796, 24.414], [5.164, 0.871, 20.668], [8.62, 6.991, 24.36], [-0.174, 8.466, 19.016], [6.5, 6.435, 19.44], [-0.133, 1.698, 22.411], [1.71, 3.348, 20.789], [3.208, 8.832, 18.714], [8.615, 3.11, 22.892], [3.216, 4.754, 20.383], [3.364, 1.699, 22.411], [5.12, 8.362, 22.884], [6.65, 3.683, 18.696], [3.37, 0.445, 23.994], [3.372, 9.478, 22.6], [8.594, 3.438, 20.825], [6.938, 10.321, 20.158], [-0.133, 4.225, 22.601], [7.236, 9.12, 15.868], [8.681, 2.316, 17.573], [3.726, 1.255, 14.023], [0.096, 3.414, 18.761], [6.537, 1.015, 18.525], [3.18, 10.003, 16.17], [2.527, 3.174, 15.078], [6.217, 5.211, 12.271], [9.28, 3.883, 13.279], [3.54, 7.475, 12.924], [0.952, 6.377, 17.631], [1.353, 0.181, 12.227], [6.375, 5.224, 16.378], [6.931, 8.925, 18.688]]}, "run_times": ["melt and quench of 2 cells with the learned potential PET-MAD, 64 runs (158 atoms): 2,030 to 7,822 s each on 4 vCPUs (AMD EPYC, Intel Xeon).", "r²SCAN relaxation, 126 runs (158 atoms): 132 to 1,208 s each on 16 vCPUs (AMD EPYC, Intel Xeon).", "HSE06 single point, 4 runs (158 atoms): 403 to 913 s each on 16 vCPUs (AMD EPYC, Intel Xeon)."]}